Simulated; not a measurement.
{"formula": "Li2Sn(OH)6·2H2O", "space_group": "P2_1/c", "property": "Seebeck coefficient against doping and temperature", "of": {"carriers": "holes"}, "method": {"name": "Boltzmann equation at a constant relaxation time, on r²SCAN's bands with spin–orbit coupling and without rVV10", "program": "The DFT code and BoltzTraP2 26.3.1", "known_error": "In our only tests with gaps over 1 eV in r²SCAN, on three oxides and TiCoSb, whose gaps reach 2.2 eV, it fell short of all 14 measured coefficients, typically by a third. Our checks add no k-points between the lines that a note describes, so a value can occasionally be off by several times what they show, above all where many bands cross near an edge, as in a supercell."}, "notes": ["Each mass is that of one parabolic band with as many holes and the same conductivity or Seebeck coefficient.", "The values without an axis are for grains of all orientations side by side. In so low a symmetry the axes are the conductivity's principal ones, which are found anew at each doping and temperature.", "While one sign of carrier conducts, the coefficient depends on how the relaxation time changes with energy, and not on its length. The second set of values has scattering in proportion to the density of states, which in doped crystals missed measurements by more, nearly always falling short, and sometimes had the wrong sign.", "Doping only moves the Fermi level in the static crystal's bands, which is crude at 10²¹ per cm³. Phonon drag and polarons are left out, and whether the crystal can be so doped or so heated isn't calculated.", "The remaining notes are on the crystal's structure and ground state.", "The gap in r²SCAN+rVV10 is typically 20 to 30% too narrow, by our tests."], "caution": "Some of these results are doubtful; see the notes after them.", "structure": {"cell": {"a": 6.043, "b": 10.284, "c": 5.957, "beta": 117.98}, "sites": [["Li", "4e", 0.3274, 0.0665, 0.655], ["Sn", "2a", 0, 0, 0], ["O", "4e", 0.0896, 0.1165, 0.7721], ["O", "4e", 0.2111, 0.1202, 0.3074], ["O", "4e", 0.3261, 0.6057, 0.6051], ["O", "4e", 0.3497, 0.6281, 0.1792], ["H", "4e", 0.0646, 0.6227, 0.8894], ["H", "4e", 0.1507, 0.2103, 0.2885], ["H", "4e", 0.3014, 0.6972, 0.6328], ["H", "4e", 0.3594, 0.6242, 0.3515], ["H", "4e", 0.477, 0.1314, 0.3036]], "relaxed_in": "r²SCAN+rVV10", "starting_structure": "a measured one from the Crystallography Open Database"}, "values": {"net_doping_per_cm3": [1e+18, 1e+19, 1e+20, 1e+21], "seebeck_coefficient_microvolt_per_K": {"300 K": [787, 588, 391, 199], "600 K": [853, 654, 456, 259], "900 K": [897, 699, 500, 303]}, "seebeck_coefficient_with_scattering_by_density_of_states_microvolt_per_K": {"300 K": [704, 506, 310, 133], "600 K": [825, 627, 429, 238], "900 K": [877, 679, 480, 285]}, "seebeck_coefficient_by_axis_microvolt_per_K": {"best conducting": {"300 K": [788, 589, 392, 198], "600 K": [839, 641, 442, 243], "900 K": [878, 680, 481, 283]}, "second": {"300 K": [800, 601, 404, 209], "600 K": [878, 680, 482, 286], "900 K": [928, 729, 531, 335]}, "third": {"300 K": [766, 568, 371, 190], "600 K": [881, 682, 484, 292], "900 K": [926, 727, 529, 332]}}, "conductivity_over_relaxation_time_1e18_per_ohm_m_s": {"300 K": [0.002, 0.02, 0.19, 1.7], "600 K": [0.0012, 0.012, 0.12, 1.1], "900 K": [0.00091, 0.0091, 0.09, 0.87]}, "conductivity_over_relaxation_time_by_axis_1e18_per_ohm_m_s": {"best conducting": {"300 K": [0.0041, 0.041, 0.4, 3.6], "600 K": [0.0023, 0.023, 0.23, 2.1], "900 K": [0.0017, 0.017, 0.16, 1.6]}, "second": {"300 K": [0.001, 0.01, 0.1, 0.9], "600 K": [0.00068, 0.0068, 0.068, 0.65], "900 K": [0.00061, 0.0061, 0.061, 0.6]}, "third": {"300 K": [0.00081, 0.008, 0.078, 0.64], "600 K": [0.0005, 0.005, 0.05, 0.47], "900 K": [0.00045, 0.0045, 0.045, 0.44]}}, "fermi_level_below_the_valence_band_top_eV": {"300 K": [-0.18, -0.12, -0.06, 0.01], "600 K": [-0.42, -0.3, -0.18, -0.06], "900 K": [-0.67, -0.49, -0.31, -0.13]}, "conductivity_mass_in_electron_masses": {"300 K": [14, 14, 15, 16], "600 K": [24, 24, 24, 26], "900 K": [31, 31, 31, 32]}, "seebeck_mass_in_electron_masses": {"300 K": [9.7, 9.7, 9.7, 9.5], "600 K": [8.1, 8.1, 8.1, 7.9], "900 K": [7.6, 7.6, 7.6, 7.5]}, "highest_power_factor_over_relaxation_time_1e10_W_per_m_K2_s": {"300 K": 6.8, "600 K": 7.3, "900 K": 8.1}, "doping_at_that_power_factor_per_cm3": {"300 K": 1e+21, "600 K": 1e+21, "900 K": 1e+21}, "seebeck_coefficient_at_that_power_factor_microvolt_per_K": {"300 K": 199, "600 K": 259, "900 K": 303}, "gap_of_these_bands_eV": 5.09}, "ground_state": {"method": "r²SCAN+rVV10", "program": "dft", "energy_above_hull_meV_per_atom": 0, "magnetic_order": "none"}, "notes_on_the_results": {"notes": ["The holes are so heavy that they may hop rather than move in bands, which the calculation assumes.", "The bands have a gap of 5.09 eV, against a gap of 5.08 eV without spin–orbit coupling.", "Within 0.3 eV of their top, the valence bands have maxima at the zone-boundary point k = (0.5, 0, 0) (one valley), at the zone-boundary point k = (0, 0.5, 0) (one valley, 0.04 eV lower), at the zone-boundary point k = (0.5, 0.5, −0.5) (one valley, 0.06 eV lower), at Γ (one valley, 0.11 eV lower) and further off at other points. Here k is in the reciprocal axes of the conventional cell. Valleys with a barrier of under 15 meV between them count as one. Where two bands cross, the interpolation can make the crossing look like a valley.", "The sums count the calculated bands' states within 1.2 eV of the band edges, with BoltzTraP2's limit on the Fermi function's argument (fd._FD_XMAX) set to 60. For the second set, our script finds the mean squared velocity at each energy in bins of 0.005 meV, on up to eight randomly shifted k-meshes.", "BoltzTraP2 interpolated the bands from 316 k-points that symmetry leaves distinct, and misses further points near the edges by about 1 meV. The crystal's lattice planes lie up to 10.3 Å apart, so each k-point near a band edge was put on a line of 12 across the zone, at right angles to those planes. As a check, the sums were repeated with lines of half as many, and with a Fourier series that is smoother from one line to the next, each time with other random shifts. That changes the given tables of Seebeck coefficients and conductivities by 5% or less, with a coefficient's size taken as at least 86 μV/K and at most 500.", "The highest power factor is sought among the dopings of 10¹⁷ to 10²¹ per cm³ that give the coefficient the carriers' own sign, and leave the Fermi level within 0.5 eV of the gap. At 300, 600 and 900 K it is still rising at one of those limits."]}, "run_times": {"this_property": ["r²SCAN single point (42 atoms, 32 k-points): 16 s on 4 vCPUs (AMD EPYC).", "r²SCAN single point (42 atoms, 132 k-points): 12 s on 16 vCPUs (AMD EPYC).", "r²SCAN single point with band energies, 2 runs (42 atoms, 32 k-points): 8 s (bands at 10 k-points) and 13 s (bands at 85 k-points) on 16 vCPUs (AMD EPYC).", "r²SCAN+SOC single point with band energies, 3 runs (42 atoms, 32 k-points): from 32 s (bands at 12 k-points) to 1.7 min (bands at 82 k-points) on 16 vCPUs (Intel Xeon), summing to 3.1 min.", "r²SCAN+SOC single point with band energies (42 atoms, 32 k-points, bands at 222 k-points): 3.4 min on 16 vCPUs (Intel Xeon).", "BoltzTraP2, band interpolation and Boltzmann transport, 3 runs (42 atoms, 20 bands): from 25 s to 37 s (both of those: 316 irreducible k-points) on 4 vCPUs (AMD EPYC), summing to 98 s.", "BoltzTraP2, band interpolation and search for valleys (42 atoms, 20 bands, 100 irreducible k-points): 2 s on 4 vCPUs (Intel Xeon).", "Together these used 2.0 vCPU-hours."]}}